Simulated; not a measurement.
{"formula": "HfZrTiPd4As4", "space_group": "Pm", "property": "Bader charges", "method": {"name": "r²SCAN, with Bader's analysis of the density", "program": "our DFT code", "known_error": "In our tests on over 100 crystals, our DFT code's and VASP's mean charges of an element differed by 0.01 e in the median, and by about 0.3 e at most, in perchlorates, where our DFT code's match a calculation with all the electrons."}, "notes": ["Sites are numbered by element in the order of the structure's list, and are given only where an element's atoms differ by 0.05 e or more.", "A Bader charge is not an oxidation state: in a salt it's usually smaller, and in an alloy it also counts how the atoms share the space.", "Our own script averages the atoms' charges, and gives any maximum of the density on a bond between two like atoms of a non-metal or metalloid to those atoms.", "Electrons between the atoms, as in an electride, count as an atom's unless the density has a maximum there.", "The values leave out spin–orbit coupling."], "values": {"mean_charges_e": {"Hf": 1.79, "Zr": 1.66, "Ti": 1.45, "Pd": -0.46, "As": -0.77}, "charges_of_unlike_sites_e": {"Pd1": -0.5, "Pd2": -0.52, "Pd3": -0.4, "Pd4": -0.41, "As1": -0.79, "As2": -0.98, "As3": -0.77, "As4": -0.53}, "mean_basin_volumes_Å3": {"Hf": 13.8, "Zr": 13.7, "Ti": 10.7, "Pd": 18.1, "As": 20.7}}, "structure": {"cell": {"a": 6.504, "b": 3.872, "c": 7.668, "beta": 90.74}, "sites": [["Hf", "1a", 0, 0, 0], ["Zr", "1b", 0.0848, 0.5, 0.3807], ["Ti", "1b", 0.5811, 0.5, 0.5091], ["Pd", "1a", 0.3968, 0, 0.253], ["Pd", "1a", 0.9048, 0, 0.6326], ["Pd", "1b", 0.1773, 0.5, 0.7536], ["Pd", "1b", 0.6891, 0.5, 0.1215], ["As", "1a", 0.3235, 0, 0.5755], ["As", "1a", 0.7895, 0, 0.3206], ["As", "1b", 0.2882, 0.5, 0.0647], ["As", "1b", 0.7578, 0.5, 0.8056]], "relaxed_in": "r²SCAN", "starting_structure": "a calculated one from the Open Quantum Materials Database"}, "ground_state": {"method": "r²SCAN", "program": "our DFT code", "energy_above_hull_meV_per_atom": 6, "magnetic_order": "none"}, "run_times": {"this_property": ["Our DFT code, r²SCAN single point with Bader charges (11 atoms, 448 k-points): 29 s on 16 vCPUs (AMD EPYC)."]}}